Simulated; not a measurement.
{"formula": "Li2CdSn", "space_group": "Fm-3m", "property": "band gap", "method": {"name": "HSE06, without phonons or spin–orbit coupling", "program": "dft", "known_error": "In our tests HSE06 closed several narrow gaps, of up to 0.3 eV, and an optical one of 0.75 eV. A zero can also be false where the real crystal has a lower symmetry."}, "notes": ["The remaining notes are on the crystal's structure and ground state.", "A real form can lie above another if it is made at high pressure or temperature. DFT can also misrank two forms, as r²SCAN puts rutile above anatase, and hcp Co above bcc."], "structure": {"cell": {"a": 6.677}, "sites": [["Li", "8c", 0.25, 0.25, 0.25], ["Cd", "4a", 0, 0, 0], ["Sn", "4b", 0.5, 0.5, 0.5]], "relaxed_in": "r²SCAN", "starting_structure": "a calculated one from the Materials Project"}, "values": {"band_gap_eV": 0.0, "band_gap_with_spin_orbit_eV": null}, "ground_state": {"method": "r²SCAN", "program": "dft", "energy_above_hull_meV_per_atom": 39, "band_gap_eV": 0.0, "band_gap_with_spin_orbit_eV": 0.0, "magnetic_order": "none"}, "notes_on_the_results": {"notes": ["HSE06 with spin–orbit coupling wasn't run, since so plain a metal would have no gap with it either.", "The remaining notes are on the crystal's structure and ground state.", "The crystal lies 39 meV per atom above another structure of this formula, one built by analogy with a form of Li₂ZnSn, in space group F-43m."]}, "run_times": {"this_property": ["HSE06 single point with band energies (4 atoms, 6×6×6 k-mesh, bands at 1 k-point): 21 s on 16 vCPUs (AMD EPYC)."]}}